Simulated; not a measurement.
{"formula": "YRuSn3", "space_group": "I4mm", "property": "Mössbauer parameters", "of": {"nucleus": "99Ru"}, "method": {"name": "r²SCAN", "program": "dft", "known_error": "In our tests its isomer shifts missed 11 measured ones by 0.06 mm/s on average, of a range of 1.9."}, "notes": ["The parameters are for atoms at rest. Velocities are for the γ ray of 89.4 keV. The coupling is eQVzz, for the excited level's tabulated quadrupole moment Q of +231 mb (Stone, IAEA, INDC(NDS)-0833, 2021).", "The isomer shift is against Ru metal, from the density at the nucleus by a straight line that is fitted to the measured shifts of 11 sites. Four of those are complex ions, which we calculated in salts of our own choice. We haven't compared this nucleus's calculated couplings with measured ones.", "Spin–orbit coupling is left out, which can move the gradients at and beside Sn. In our tests it moved some heavy elements' by next to nothing, and Bi's in Bi₂Se₃ by over half."], "values": {"sites": {"Ru": {"isomer_shift_mm_per_s": -0.49, "quadrupole_coupling_mm_per_s": -0.07, "Vzz_1e21_V_per_m2": -0.89, "asymmetry": 0, "Vzz_axis": "along c (towards a neighbouring Sn)"}}}, "structure": {"cell": {"a": 4.692, "c": 11.026}, "sites": [["Y", "2a", 0, 0, 0], ["Ru", "2a", 0, 0, 0.3308], ["Sn", "2a", 0, 0, 0.5562], ["Sn", "4b", 0, 0.5, 0.2371]], "relaxed_in": "r²SCAN", "starting_structure": "a guess, made by putting other elements into a known structure and scaling its cell"}, "ground_state": {"method": "r²SCAN", "program": "dft", "energy_above_hull_meV_per_atom": 172, "magnetic_order": "none"}, "notes_on_the_results": {"notes": ["By Löwdin's projections, Ru's d orbitals hold 7.71 electrons, and dxy + dx²−y² − (dxz + dyz)/2 − dz² is −0.01, with z along the axis of Vzz. These counts move charge from anions to cations, so they compare only between sites with like neighbours, and to about 0.03 electron. A positive imbalance makes Vzz more positive, but uneven p orbitals, which aren't counted, often outweigh it.", "The remaining notes are on the crystal's structure and ground state.", "Another structure of this formula, one built by analogy with a form of SmRuSn₃, in space group Pm-3n, lies 135 meV per atom below the crystal."]}, "run_times": {"this_property": ["r²SCAN single point with electric field gradients (5 atoms, 3,888 k-points): 11 s on 16 vCPUs (AMD EPYC).", "r²SCAN single point with electric field gradients (5 atoms, 1,600 k-points): 39 s on 4 vCPUs (Intel Xeon).", "r²SCAN single point (5 atoms, 864 k-points): 21 s on 4 vCPUs (Intel Xeon).", "Together these used 6.9 vCPU-minutes."]}}